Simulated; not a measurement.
{"formula": "MnSiF6·6H2O", "space_group": "P-3", "property": "refractive index and optical absorption", "method": {"name": "r²SCAN+U+rVV10 by independent particles, moved to HSE06's gap, without excitons, local fields, phonons or spin–orbit coupling", "program": "dft", "known_error": "We have no test on magnets, and in our tests on 54 other crystals with direct gaps over 1.2 eV, it missed the refractive index measured below the gap by 3% on average."}, "notes": ["In a magnet one shift for all transitions is crude, and those within an ion's own shell, which colour many such crystals, are missing.", "The onsets share the error of HSE06's gap. We have no test on such salts of divalent manganese, and in our tests on ten ionic halides without moments, to which it gave 4 to 6 eV, HSE06 was 1.1 to 2.6 eV narrower than the measured band gap.", "The remaining notes are on the crystal's structure and ground state.", "In our tests on oxides of divalent Mn or Ni, the gap in r²SCAN with a U was mostly too narrow, by up to 1.8 eV.", "r²SCAN+U+rVV10 can choose the wrong magnetic order, or give one to a crystal that really has none."], "caution": "The crystal's structure or ground state is in some doubt; see the notes after the results.", "values": {"refractive_index_at_long_wavelengths": 1.38, "electronic_permittivity": 1.91, "refractive_index_at_589_nm": 1.39, "refractive_index_at_589_nm_by_polarisation": {"across c": 1.38, "along c": 1.4}, "birefringence_at_long_wavelengths": 0.018, "birefringence_at_589_nm": 0.018, "abbe_number": 95, "onset_of_direct_absorption_at_1_per_μm_eV": 7.21, "onset_above_band_gap_eV": 1.95, "onset_of_direct_absorption_at_10_per_μm_eV": 9.18, "direct_absorption_at_589_nm_per_μm": 0, "efficiency_of_an_ideal_solar_cell_0.5_μm_thick_by_direct_absorption_percent": 0.0}, "measured": ["Measured on MnSiF6(H2O)6 (phase not stated): refractive index 1.357 (at 589 nm).", "Measured on MnSiF6(H2O)6 (phase not stated): refractive index 1.3552 (single crystal, at 656 nm, in the basal plane).", "Measured on MnSiF6(H2O)6 (phase not stated): refractive index 1.3721 (single crystal, at 656 nm, along c).", "Measured on MnSiF6(H2O)6 (phase not stated): refractive index 1.357 (single crystal, at 589 nm, in the basal plane).", "Measured on MnSiF6(H2O)6 (hexagonal): refractive index 1.374 (at 589 nm, along c).", "Measured on MnSiF6(H2O)6 (trigonal (I6_1), R-3): refractive index 1.357 (at 589 nm, in the basal plane).", "Measured on MnSiF6(H2O)6 (phase not stated): refractive index 1.3774 (single crystal, at 486 nm, along c)."], "structure": {"cell": {"a": 9.467, "c": 9.732}, "sites": [["Mn", "1a", 0, 0, 0], ["Mn", "2d", "1/3", "2/3", 0.3153], ["H", "6g", 0.0224, 0.1919, 0.7751], ["H", "6g", 0.0166, 0.5201, 0.2104], ["H", "6g", 0.1363, 0.6185, 0.0904], ["H", "6g", 0.1375, 0.3116, 0.8881], ["H", "6g", 0.1988, 0.8442, 0.4372], ["H", "6g", 0.1665, 0.4817, 0.5449], ["Si", "1b", 0, 0, 0.5], ["Si", "2d", "1/3", "2/3", 0.8183], ["O", "6g", 0.0397, 0.2063, 0.8737], ["O", "6g", 0.1274, 0.5643, 0.1771], ["O", "6g", 0.1703, 0.4631, 0.4471], ["F", "6g", 0.0266, 0.8684, 0.3998], ["F", "6g", 0.1741, 0.5381, 0.7175], ["F", "6g", 0.2052, 0.6982, 0.918]], "relaxed_in": "r²SCAN+U+rVV10 (U = 1.7 eV on Mn)", "starting_structure": "a measured one from the Crystallography Open Database"}, "ground_state": {"method": "r²SCAN+U+rVV10", "program": "dft", "energy_above_hull_meV_per_atom": 0, "magnetic_order": "ferromagnetic", "kind_of_order_is_decided_in_this_method": false}, "notes_on_the_results": {"notes": ["Every transition is moved up by 1.24 eV, which makes the least direct gap 5.26 eV, as in HSE06. That is also its band gap.", "The transition across r²SCAN+U+rVV10's least direct gap, at Γ, is weak: its Kane energy 2|p|²/m is 0.02 eV, as a mean over polarisations (0.03 across c and 0.00 along c). That is summed over the 2 transitions within about 0.03 eV of the lowest. The first transition at that point whose mean Kane energy is 1 eV or more lies 2.62 eV higher.", "Direct absorption that is under 1 per μm, but can still matter in a thick piece, begins at the least direct gap of 5.26 eV.", "The polarisations' onsets lie close together: their spread, from where one reaches 1 per μm to where all do, is 0.04 eV.", "The remaining notes are on the crystal's structure and ground state.", "Its volume ends 5% smaller than in the measured structure from which it began. The calculation leaves out thermal and zero-point expansion.", "The magnetic order is undecided, since the lowest states are too close to rank with confidence.", "The gap depends on the order: in r²SCAN+U+rVV10 and on the same k-points, another state, with a net moment of 1.7 μB per formula unit, has a gap that is 0.05 eV wider."]}, "run_times": {"this_property": ["HSE06 single point with band energies (78 atoms, 9 k-points, bands at 3 k-points, spin-polarised): 86 s on 32 vCPUs (Intel Xeon).", "r²SCAN+U+rVV10 single point with independent-particle optics (78 atoms, 4×4×4 k-mesh, 371 bands, k·p interpolation between the k-points, spin-polarised): 4.5 min on 16 vCPUs (Intel Xeon).", "r²SCAN+U+rVV10 single point with independent-particle optics (78 atoms, 4×4×4 k-mesh, 1 k-point for the optics, 132 empty bands, spin-polarised): 3.0 min on 16 vCPUs (Intel Xeon).", "Together these used 2.8 vCPU-hours."]}}